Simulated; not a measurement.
{"formula": "KTlSiSeS2", "space_group": "C2/m", "property": "electric field gradients and quadrupole couplings", "method": {"name": "r²SCAN+rVV10", "program": "dft", "known_error": "In our tests on 74 crystals, 83 quadrupole couplings of various elements lay typically 10% from the measured ones, and within 25% four times in five, though small ones can be far off."}, "notes": ["The gradients are for atoms at rest. Vzz is the tensor's principal value of largest size. A coupling is the size of eQVzz/h, for the isotope's tabulated quadrupole moment Q (Stone, IAEA, INDC(NDS)-0833, 2021). A site's number counts its element's sites in the structure's order.", "Spin–orbit coupling is left out, which can move the gradients at and beside Tl. In our tests it moved some heavy elements' by next to nothing, and Bi's in Bi₂Se₃ by over half.", "We haven't compared a gradient at Tl with measurement, so the known error doesn't cover it.", "The remaining notes are on the crystal's structure and ground state.", "The gap in r²SCAN+rVV10 is typically 20 to 30% too narrow, by our tests."], "caution": "Some of these results are doubtful; see the notes after them.", "values": {"sites": {"K": {"Vzz_1e21_V_per_m2": 1.11, "asymmetry": 0.42, "Vzz_axis": "at 58° to its shortest bond (to S)", "isotope": "39K", "quadrupole_coupling_size_MHz": 1.62, "highest_NQR_line_MHz": 0.833}, "Tl": {"Vzz_1e21_V_per_m2": 6.79, "asymmetry": 0.58}, "Si": {"Vzz_1e21_V_per_m2": -2.56, "asymmetry": 0.89}, "Se": {"Vzz_1e21_V_per_m2": 23.8, "asymmetry": 0.12}, "S1": {"Vzz_1e21_V_per_m2": -11.4, "asymmetry": 0.62, "isotope": "33S", "quadrupole_coupling_size_MHz": 19.1, "highest_NQR_line_MHz": 10.1}, "S2": {"Vzz_1e21_V_per_m2": 10.5, "asymmetry": 0.25, "isotope": "33S", "quadrupole_coupling_size_MHz": 17.6, "highest_NQR_line_MHz": 8.91}}}, "structure": {"cell": {"a": 12.746, "b": 6.669, "c": 9.316, "beta": 123.71}, "sites": [["K", "4i", 0.2135, 0, 0.8329], ["Tl", "4i", 0.4012, 0, 0.6057], ["Si", "4i", 0.1119, 0, 0.177], ["Se", "4i", 0.1022, 0, 0.4087], ["S", "4g", 0, 0.2431, 0], ["S", "4i", 0.2931, 0, 0.2275]], "relaxed_in": "r²SCAN+rVV10", "starting_structure": "a calculated one from the Open Quantum Materials Database"}, "ground_state": {"method": "r²SCAN+rVV10", "program": "dft", "energy_above_hull_meV_per_atom": 9, "magnetic_order": "none"}, "notes_on_the_results": {"notes": ["Where the asymmetry is near 1, Vzz's sign and axis say little."]}, "run_times": {"this_property": ["r²SCAN+rVV10 single point with electric field gradients (12 atoms, 120 k-points): 10 s on 16 vCPUs (Intel Xeon)."]}}